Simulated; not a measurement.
{"formula": "Li6OF4", "space_group": "Cmcm", "property": "spin–orbit splittings at the band edges", "method": {"name": "r²SCAN with spin–orbit coupling", "program": "dft", "known_error": "In our tests on 11 semiconductors with no atom heavier than tellurium, r²SCAN's split-off energies were typically 5% under the measured ones (in Carrier and Wei, arXiv:cond-mat/0403409), while its gaps are usually too narrow, and its spin splittings have had only one test against measurement (Sakano et al., arXiv:1205.3005)."}, "notes": ["The bands, and so the gap, were made self-consistent with spin–orbit coupling, with no atom moved.", "The crystal has an inversion, which with time reversal keeps every level twofold, so no band's spins are split.", "Coordinates of k are in the reciprocal axes of the conventional cell.", "The remaining notes are on the crystal's structure and ground state.", "The gap in r²SCAN is typically 20 to 30% too narrow, by our tests."], "structure": {"cell": {"a": 2.808, "b": 9.358, "c": 13.673}, "sites": [["Li", "4a", 0, 0, 0], ["Li", "4c", 0, 0.2082, 0.25], ["Li", "8f", 0, 0.2727, 0.5908], ["Li", "8f", 0, 0.4373, 0.1704], ["O", "4c", 0, 0.8383, 0.25], ["F", "8f", 0, 0.0952, 0.1328], ["F", "8f", 0, 0.363, 0.0431]], "relaxed_in": "r²SCAN", "starting_structure": "a calculated one from the Alexandria database"}, "values": {"r²SCAN_gap_without_the_coupling_eV": 5.15, "r²SCAN_gap_with_the_coupling_eV": 5.15, "valence_top_at": "zone-boundary point k = (0, 1, 0)", "conduction_bottom_at": "Γ", "valence_spin_splitting_meV": 0, "valence_spin_splitting_coefficient_α_eV_Å": 0, "conduction_spin_splitting_meV": 0, "conduction_spin_splitting_coefficient_α_eV_Å": 0}, "ground_state": {"method": "r²SCAN", "program": "dft", "energy_above_hull_meV_per_atom": 61, "magnetic_order": "none"}, "notes_on_the_results": {"notes": ["Without the coupling, neither edge is a threefold level that lies clear of the other bands, so no split-off energy is given."]}, "run_times": {"this_property": ["r²SCAN+SOC single point with band energies (22 atoms, 54 k-points, with a search for the band edges over many further k-points): 5 s on 16 vCPUs (AMD EPYC)."]}}